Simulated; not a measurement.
{"formula": "TlTi2Te4", "space_group": "C2/m", "property": "band gap", "method": {"name": "HSE06, without phonons or spin–orbit coupling", "program": "dft", "known_error": "In our tests HSE06 left no gap in two magnets that are measured to have one of about 1 eV or more."}, "notes": ["The calculation keeps the crystal's symmetry, so it could miss a gap that needs orbitals or charges to order, or atoms to pair.", "The remaining notes are on the crystal's structure and ground state.", "r²SCAN+rVV10 can give a metal moments that are too large, or that the real one lacks, and can choose the wrong order."], "caution": "Some of these results are doubtful; see the notes after them.", "values": {"band_gap_eV": 0.0, "sizes_of_the_largest_moments_within_atomic_spheres_μB": {"Ti": 0.59}}, "structure": {"cell": {"a": 18.062, "b": 3.872, "c": 6.669, "beta": 110.83}, "sites": [["Tl", "2a", 0, 0, 0], ["Ti", "4i", 0.25, 0, 0.2616], ["Te", "4i", 0.1481, 0, 0.4893], ["Te", "4i", 0.3461, 0, 0.0111]], "relaxed_in": "r²SCAN+rVV10", "starting_structure": "a guess, made by putting other elements into another crystal's structure, and relaxing or resizing it with learned potentials"}, "ground_state": {"method": "r²SCAN+rVV10", "program": "dft", "energy_above_hull_meV_per_atom": 21, "band_gap_eV": 0.0, "band_gap_with_spin_orbit_eV": 0.0, "magnetic_order": "antiferromagnetic", "kind_of_order_is_decided_in_this_method": false}, "notes_on_the_results": {"notes": ["HSE06's state is the lower of two that were found with the d or f orbitals filled differently, by 3 meV per atom.", "The remaining notes are on the crystal's structure and ground state.", "The magnetic order is undecided, since the lowest states are too close to rank with confidence."]}, "run_times": {"this_property": ["HSE06 single point with band energies, 2 runs (14 atoms, 32 k-points, bands at 7 k-points, spin-polarised): 89 s to 3.3 min each on 32 vCPUs (Intel Xeon).", "PBEsol+U single point, 6 runs (14 atoms, 8 k-points, spin-polarised): 11 to 26 s each on 4 vCPUs (Intel Xeon), summing to 99 s.", "PBEsol+U search for the lowest filling of the orbitals (14 atoms, 8 k-points, spin-polarised, light settings): 5.2 min on 4 vCPUs (Intel Xeon).", "Together these used 3.0 vCPU-hours."]}}